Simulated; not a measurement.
{"formula": "Zn6GaAl12", "space_group": "R-3", "property": "Bader charges", "method": {"name": "r²SCAN, with Bader's analysis of the density", "program": "our DFT code", "known_error": "In our tests on over 100 crystals, our DFT code's and VASP's mean charges of an element differed by 0.01 e in the median, and by about 0.3 e at most, in perchlorates, where our DFT code's match a calculation with all the electrons."}, "notes": ["Sites are numbered by element in the order of the structure's list, and are given only where an element's atoms differ by 0.05 e or more.", "A Bader charge is not an oxidation state: in a salt it's usually smaller, and in an alloy it also counts how the atoms share the space.", "Our own script averages the atoms' charges, and gives any maximum of the density on a bond between two like atoms of a non-metal or metalloid to those atoms.", "Electrons between the atoms, as in an electride, count as an atom's unless the density has a maximum there."], "values": {"mean_charges_e": {"Zn": -0.47, "Ga": -0.84, "Al": 0.3}, "charges_of_unlike_sites_e": {"Al1": 0.27, "Al2": 0.34}, "mean_basin_volumes_Å3": {"Zn": 16.8, "Ga": 19.8, "Al": 14.7}}, "structure": {"cell": {"a": 12.291, "c": 6.811}, "sites": [["Zn", "18f", 0.0341, 0.2796, 0.3305], ["Ga", "3a", 0, 0, 0], ["Al", "18f", 0.0152, 0.1406, 0.6651], ["Al", "18f", 0.0672, 0.5618, 0.6684]], "relaxed_in": "r²SCAN", "starting_structure": "a calculated one from the Alexandria database"}, "ground_state": {"method": "r²SCAN", "program": "our DFT code", "energy_above_hull_meV_per_atom": 49, "magnetic_order": "none"}, "run_times": {"this_property": ["Our DFT code, r²SCAN single point with Bader charges (19 atoms, 7×7×7 k-mesh): 15 s on 16 vCPUs (AMD EPYC)."]}}